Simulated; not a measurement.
{"formula": "SnP2S6", "space_group": "R3", "property": "electric field gradients and quadrupole couplings", "method": {"name": "r²SCAN+rVV10", "program": "dft", "known_error": "In our tests on 74 crystals, 83 quadrupole couplings of various elements lay typically 10% from the measured ones, and within 25% four times in five, though small ones can be far off."}, "notes": ["The gradients are for atoms at rest. Vzz is the tensor's principal value of largest size. A coupling is the size of eQVzz/h, for the isotope's tabulated quadrupole moment Q (Stone, IAEA, INDC(NDS)-0833, 2021). A site's number counts its element's sites in the structure's order.", "Spin–orbit coupling is left out, which can move the gradients at and beside Sn. In our tests it moved some heavy elements' by next to nothing, and Bi's in Bi₂Se₃ by over half.", "The remaining notes are on the crystal's structure and ground state.", "The gap in r²SCAN+rVV10 is typically 20 to 30% too narrow, by our tests."], "caution": "Some of these results are doubtful; see the notes after them.", "values": {"sites": {"Sn": {"Vzz_1e21_V_per_m2": -1.59, "asymmetry": 0.0}, "P1": {"Vzz_1e21_V_per_m2": -0.55, "asymmetry": 0.0}, "P2": {"Vzz_1e21_V_per_m2": -0.51, "asymmetry": 0.0}, "S1": {"Vzz_1e21_V_per_m2": -17.2, "asymmetry": 0.94, "Vzz_axis": "at 88° to its shortest bond (to P)", "isotope": "33S", "quadrupole_coupling_size_MHz": 28.9, "highest_NQR_line_MHz": 16.4}, "S2": {"Vzz_1e21_V_per_m2": -17.4, "asymmetry": 0.93, "Vzz_axis": "at 88° to its shortest bond (to P)", "isotope": "33S", "quadrupole_coupling_size_MHz": 29.2, "highest_NQR_line_MHz": 16.6}}}, "structure": {"cell": {"a": 6.017, "c": 19.484}, "sites": [["Sn", "3a", 0, 0, 0], ["P", "3a", 0, 0, 0.2757], ["P", "3a", 0, 0, 0.3896], ["S", "9b", 0.0122, 0.3393, 0.0845], ["S", "9b", 0.0132, 0.676, 0.9148]], "relaxed_in": "r²SCAN+rVV10", "starting_structure": "a calculated one from the Materials Project"}, "ground_state": {"method": "r²SCAN+rVV10", "program": "dft", "energy_above_hull_meV_per_atom": 0, "magnetic_order": "none"}, "notes_on_the_results": {"notes": ["By Löwdin's projections, S1's p orbital along the axis of Vzz holds 1.80 electrons, and the two across it 1.34 each on average; S2's p orbital along the axis of Vzz holds 1.80 electrons, and the two across it 1.34 each on average. These counts move charge from anions to cations, so they compare only between sites with like neighbours, and to about 0.03 electron. In our tests such counts followed large changes of a gradient, but not always those of about 10%.", "Where the asymmetry is near 1, Vzz's sign and axis say little."]}, "run_times": {"this_property": ["r²SCAN+rVV10 single point with electric field gradients (9 atoms, 200 k-points): 13 s on 4 vCPUs (AMD EPYC).", "r²SCAN+rVV10 single point (9 atoms, 200 k-points): 22 s on 4 vCPUs (AMD EPYC).", "Together these used 2.3 vCPU-minutes."]}}